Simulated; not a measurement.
{"formula": "V2AlC", "space_group": "P6_3/mmc", "property": "the optical frequencies, with the atoms that move in each", "method": {"name": "lattice dynamics at Γ, starting from the crystal as relaxed in r²SCAN-L", "program": "VASP 6.6.1", "run_in": "r²SCAN-L", "as_run": ["VASP calculated the vibrations at Γ from displacements in r²SCAN-L, for the relaxed crystal."], "in_general": "The harmonic frequencies at the zone centre of the primitive cell are calculated in the ground state's own method and magnetic order, for a metal or an insulator. They leave out the longitudinal shift, anharmonicity and the rest of the zone, so they can't show that a crystal is stable. Against 15 or more crystals' measurements, r²SCAN's and HSE06's highest frequency was typically 2 or 3% off, more if soft. Our DFT code gives the force constants, or VASP the forces on displaced atoms, from which our own scripts take them. The scripts impose the crystal's symmetry and the acoustic sum rule, and find the modes."}, "notes": ["VASP calculated the vibrations at Γ from displacements in r²SCAN-L, for the relaxed crystal."], "structure": {"cell": {"a": 2.889, "c": 13.105}, "sites": [["V", "4f", "1/3", "2/3", 0.5864], ["Al", "2c", "1/3", "2/3", 0.25], ["C", "2a", 0, 0, 0]], "relaxed_in": "r²SCAN-L", "starting_structure": "a calculated one from the Materials Project"}, "values": {"lowest_optical_vibration_at_Γ_in_cm⁻¹": 111, "highest_vibration_at_Γ_without_the_longitudinal_shift_in_cm⁻¹": 688}, "notes_on_the_results": {"notes": ["Optical vibrations at Γ in cm⁻¹, each with the element that has the largest share of its kinetic energy: 111 (×2, 90% V), 162 (×2, 84% Al), 168 (90% V), 200 (×2, 81% Al), 251 (×2, 100% V), 255 (×2, 84% V), 264 (61% Al), 358 (100% V), 361 (81% Al), 399 (61% V), 649 (90% C), 650 (90% C), 687 (×2, 90% C), 688 (×2, 90% C).", "Each element's frequency in cm⁻¹, if one of its atoms moved in every primitive cell, all in step, with the other atoms held, as a root mean square over sites and directions: V 267, Al 238 and C 641. That leaves out the forces between an atom and its own copies, the nearest 2.9 Å away, so an atom that moved alone could be far faster. The root mean square of all the frequencies at Γ, with the three acoustic ones as zero, is 391 cm⁻¹."]}, "run_times": {"this_calculation": ["VASP, r²SCAN-L forces in one displaced cell for Γ phonons, 8 runs (8 atoms, 1,156 k-points): 4.3 to 11 min each on 16 vCPUs (AMD EPYC), summing to 68 min."]}}